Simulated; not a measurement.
{"formula": "Y3Ag2Al7", "space_group": "R-3m", "property": "phonon spectrum", "method": {"name": "harmonic phonons by finite displacements in r²SCAN", "program": "The DFT code for the forces and phonopy 4.13 for the interpolation, with our own scripts for the force constants and sums", "known_error": "In our tests on crystals that r²SCAN makes metals without moments, the entropy at 298 K was typically 2% from the measured one and at worst 13% too low (13 crystals), the highest optical frequency at Γ, without any longitudinal shift, typically 4% and at worst 14% (14), and the zone's boundary wasn't tested."}, "notes": ["The force constants are from frozen waves at 4 distinct wavevectors, on a superlattice that is at least 11 Å across.", "The electrons are smeared by 0.15 eV, which weakens any anomaly that comes from the Fermi surface.", "The sums over the modes are given whether or not the crystal survives to each temperature, and leave out anharmonicity, thermal expansion and the electrons' part.", "The k-points can move a metal's low modes far: in our tests a denser mesh raised one by half in one metal, and made a large imaginary one real in another.", "An instability that the Fermi surface causes between the calculated wavevectors could be missed, as could a weak one to a uniform strain.", "The Debye temperature is that of a Debye spectrum with the same mean frequency, and can lie far from the usual one, which rests on the sound waves.", "The dispersion's lines are in the reciprocal axes of the conventional cell, and run from Γ up to the wave that doubles the primitive cell. A point with * is interpolated, which is least sure for the lowest branches, and can make a real mode imaginary.", "Wavevectors q are in the reciprocal axes of the conventional cell."], "values": {"has_imaginary_modes": false, "highest_frequency_cm-1": 407, "optical_frequencies_at_gamma_cm-1": [93, 93, 94, 97, 97, 132, 136, 136, 141, 141, 148, 158, 178, 181, 191, 191, 195, 195, 211, 211, 227, 258, 258, 260, 260, 265, 290, 290, 297, 297, 327, 392, 407], "frequencies_at_zone_boundary_cm-1": {"q = (0, 0, 3/2)": [59, 59, 67, 67, 90, 96, 96, 100, 113, 131, 138, 138, 142, 142, 160, 179, 179, 190, 190, 195, 195, 217, 217, 220, 249, 249, 265, 265, 267, 287, 287, 300, 300, 325, 393, 407], "q = (0, 1/2, 1)": [65, 84, 88, 88, 90, 107, 117, 125, 127, 131, 142, 142, 146, 160, 167, 174, 176, 200, 203, 212, 222, 226, 229, 232, 248, 262, 263, 269, 271, 274, 293, 297, 307, 342, 359, 375], "q = (1/2, 0, 1/2)": [65, 86, 87, 88, 89, 100, 119, 125, 126, 138, 139, 142, 146, 163, 163, 173, 176, 201, 202, 212, 220, 224, 230, 231, 257, 258, 259, 271, 272, 275, 290, 299, 307, 341, 359, 376]}, "dispersion_cm-1": {"(ζ, 0, 0)": {"ζ = 0": [0, 0, 0, 93, 93, 94, 97, 97, 132, 136, 136, 141, 141, 148, 158, 178, 181, 191, 191, 195, 195, 211, 211, 227, 258, 258, 260, 260, 265, 290, 290, 297, 297, 327, 392, 407], "ζ = 3/4*": [60, 65, 84, 90, 90, 95, 98, 118, 126, 131, 138, 141, 147, 152, 163, 178, 182, 195, 198, 204, 204, 215, 219, 221, 254, 255, 263, 268, 271, 281, 290, 295, 305, 331, 379, 394], "ζ = 3/2": [65, 84, 88, 88, 90, 107, 117, 125, 127, 131, 142, 142, 146, 160, 167, 174, 176, 200, 203, 212, 222, 226, 229, 232, 248, 262, 263, 269, 271, 274, 293, 297, 307, 342, 359, 375]}, "(ζ, ζ, 0)": {"ζ = 0": [0, 0, 0, 93, 93, 94, 97, 97, 132, 136, 136, 141, 141, 148, 158, 178, 181, 191, 191, 195, 195, 211, 211, 227, 258, 258, 260, 260, 265, 290, 290, 297, 297, 327, 392, 407], "ζ = 1/3*": [75, 76, 86, 90, 91, 110, 114, 132, 132, 137, 139, 139, 149, 150, 168, 193, 198, 198, 204, 206, 212, 219, 231, 232, 251, 255, 263, 264, 272, 284, 287, 299, 321, 349, 349, 366], "ζ = 1/2": [65, 84, 88, 88, 90, 107, 117, 125, 127, 131, 142, 142, 146, 160, 167, 174, 176, 200, 203, 212, 222, 226, 229, 232, 248, 262, 263, 269, 271, 274, 293, 297, 307, 342, 359, 375]}, "(0, 0, ζ)": {"ζ = 0": [0, 0, 0, 93, 93, 94, 97, 97, 132, 136, 136, 141, 141, 148, 158, 178, 181, 191, 191, 195, 195, 211, 211, 227, 258, 258, 260, 260, 265, 290, 290, 297, 297, 327, 392, 407], "ζ = 3/4*": [33, 33, 56, 85, 85, 93, 96, 96, 131, 137, 137, 137, 142, 142, 159, 178, 180, 191, 191, 195, 195, 214, 214, 224, 253, 253, 263, 263, 266, 288, 288, 299, 299, 326, 392, 407], "ζ = 3/2": [59, 59, 67, 67, 90, 96, 96, 100, 113, 131, 138, 138, 142, 142, 160, 179, 179, 190, 190, 195, 195, 217, 217, 220, 249, 249, 265, 265, 267, 287, 287, 300, 300, 325, 393, 407]}}, "density_of_states": {"bin_width_cm-1": 25, "percent_of_modes": [0, 1, 4, 12, 6, 14, 6, 9, 12, 4, 13, 8, 3, 3, 3, 3, 0]}, "mean_frequency_cm-1": 199, "mean_frequency_by_element_cm-1": {"Y": 138, "Ag": 107, "Al": 251}, "debye_temperature_of_the_mean_frequency_K": 381, "widest_gap_cm-1": 15, "branch_groups": [{"branches": 24, "range_cm-1": [0, 233], "kinetic_energy_percent": {"Al": 39, "Y": 37, "Ag": 24}}, {"branches": 12, "range_cm-1": [248, 407], "kinetic_energy_percent": {"Al": 97}}], "zero_point_energy_meV_per_atom": 37.0, "vibrational_free_energy_meV_per_atom": {"50 K": 37, "100 K": 34, "200 K": 18, "298 K": -8, "600 K": -130, "1000 K": -350}, "vibrational_entropy_J_per_K_mol_atoms": {"50 K": 2.3, "100 K": 8.8, "200 K": 20.9, "298 K": 29.7, "600 K": 46.3, "1000 K": 58.9}, "isochoric_heat_capacity_J_per_K_mol_atoms": {"50 K": 5.4, "100 K": 13.6, "200 K": 20.7, "298 K": 22.9, "600 K": 24.4, "1000 K": 24.7}, "isochoric_specific_heat_at_298_K_J_per_g_K": 0.409, "mean_on_site_force_constant_N_per_m": {"Y": 109, "Ag": 86, "Al": 107}, "rms_displacement_along_one_axis_at_298_K_Å": {"Y": 0.078, "Ag": 0.091, "Al": 0.082}, "rms_displacement_along_one_axis_at_0_K_Å": {"Y": 0.039, "Ag": 0.041, "Al": 0.052}, "rms_displacement_by_axis_at_298_K_Å": {"Y": {"c": 0.085, "perpendicular to c": 0.075}, "Ag": {"c": 0.075, "perpendicular to c": 0.099}, "Al": {"c": 0.081, "perpendicular to c": 0.082}}}, "structure": {"cell": {"a": 5.536, "c": 26.249}, "sites": [["Y", "3a", 0, 0, 0], ["Y", "6c", 0, 0, 0.1423], ["Ag", "6c", 0, 0, 0.3356], ["Al", "3b", 0, 0, 0.5], ["Al", "18h", 0.1631, 0.8369, 0.2501]], "relaxed_in": "r²SCAN", "starting_structure": "a calculated one from the Materials Cloud three-dimensional crystals database, as copied in the data set Massive Atomic Diversity"}, "ground_state": {"method": "r²SCAN", "program": "dft", "energy_above_hull_meV_per_atom": 0, "magnetic_order": "none"}, "notes_on_the_results": {"notes": ["The zone's boundary is listed only where a wave doubles the cell. The softest mode there has 69% of its kinetic energy on Ag and 24% on Y, and moves the atoms mostly perpendicular to c. Ag moves furthest."]}, "run_times": {"this_property": ["r²SCAN single point (12 atoms, 392 k-points): 28 s on 4 vCPUs (AMD EPYC).", "r²SCAN single point, 41 runs: from 30 s (12 atoms, 392 k-points) to 98 s (24 atoms, 196 k-points) on 16 vCPUs (AMD EPYC), summing to 42 min.", "phonopy, phonon spectrum and thermal properties from given force constants (12 atoms): 2 s on 4 vCPUs (AMD EPYC).", "phonopy, phonon density of states from given force constants (12 atoms): 1 s on 4 vCPUs (AMD EPYC).", "phonopy, phonon dispersion from given force constants (12 atoms): 1 s on 4 vCPUs (AMD EPYC).", "Together these used 11 vCPU-hours."]}}